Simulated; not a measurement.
{"formula": "Sc3CoAs2", "space_group": "Pnma", "property": "plasma frequency and Fermi velocity", "method": {"name": "r²SCAN", "program": "The DFT code and BoltzTraP2 26.3.1", "known_error": "In our tests on 28 metals, its plasma frequencies missed the measured ones by 13% in the median and were mostly too high, most of all in the magnets Fe and FeSn, at 1.7 and 2.6 times the measured."}, "notes": ["BoltzTraP2 interpolated the bands from 240 irreducible k-points. The sums over the Fermi surface are at 300 K, without spin–orbit coupling. The plasma frequency is Drude's, unscreened. All electrons are taken to have one mean free path λ, which isn't calculated. Correlations that make electrons heavier are left out.", "The remaining notes are on the crystal's structure and ground state.", "r²SCAN puts the magnetic metals Cr, Fe and Co too low in energy beside many of their compounds, so one that has been made can seem unstable, most of all where that element is among its competing phases."], "values": {"plasma_frequency_eV": 0.99, "rms_fermi_velocity_1e5_m_per_s": 1.43, "resistivity_times_mean_free_path_1e-16_ohm_m2": 80.3, "lowest_plasma_frequency_eV": 0.96, "highest_plasma_frequency_eV": 1.03, "resistivity_times_mean_free_path_along_best_axis_1e-16_ohm_m2": 77.3, "resistivity_times_mean_free_path_along_worst_axis_1e-16_ohm_m2": 82.7}, "structure": {"cell": {"a": 10.441, "b": 3.898, "c": 10.647}, "sites": [["Sc", "4c", 0.0576, 0.25, 0.126], ["Sc", "4c", 0.2213, 0.25, 0.8014], ["Sc", "4c", 0.3829, 0.25, 0.0547], ["Co", "4c", 0.1328, 0.25, 0.3576], ["As", "4c", 0.3106, 0.25, 0.4966], ["As", "4c", 0.4862, 0.25, 0.8099]], "relaxed_in": "r²SCAN", "starting_structure": "a calculated one from the Alexandria database"}, "ground_state": {"method": "r²SCAN", "program": "dft", "energy_above_hull_meV_per_atom": 69, "magnetic_order": "none"}, "notes_on_the_results": {"notes": ["The plasma frequency is 1.03 eV along c, 0.97 along a and 0.96 along b, with a root mean square of 0.99. On their own k-mesh, these sums have 0.33 states per eV and atom at the Fermi level.", "The resistivity times λ is 77.3 × 10⁻¹⁶ Ω m² along a, 81.1 along b and 82.7 along c, with a harmonic mean of 80.3."]}, "run_times": {"this_property": ["r²SCAN single point with band energies, 5 runs (24 atoms, 108 k-points): from 34 s (bands at 48 k-points) to 3.2 min (bands at 320 k-points) on 16 vCPUs (Intel Xeon), summing to 8.5 min.", "BoltzTraP2, band interpolation and Boltzmann transport, 3 runs (24 atoms): from 2 s (12 bands, 48 irreducible k-points) to 3 s (11 bands, 240 irreducible k-points) on 4 vCPUs (AMD EPYC), summing to 7 s.", "Together these used 2.3 vCPU-hours."]}}